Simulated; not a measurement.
{"formula": "Ca2ZrTiO6", "space_group": "P2_1/c", "property": "Seebeck coefficient against doping and temperature", "of": {"carriers": "electrons"}, "method": {"name": "Boltzmann equation at a constant relaxation time, on r²SCAN's bands with spin–orbit coupling", "program": "The DFT code and BoltzTraP2 26.3.1", "known_error": "In our only tests with gaps over 1 eV in r²SCAN, on three oxides and TiCoSb, whose gaps reach 2.2 eV, it fell short of all 14 measured coefficients, typically by a third."}, "notes": ["BoltzTraP2 interpolated the bands from 223 k-points that symmetry leaves distinct, and misses further points near the edges by about 4 meV.", "Each mass is that of one parabolic band with as many electrons and the same conductivity or Seebeck coefficient.", "The values without an axis are for grains of all orientations side by side. In so low a symmetry the axes are the conductivity's principal ones, which are found anew at each doping and temperature.", "While one sign of carrier conducts, the coefficient depends on how the relaxation time changes with energy, and not on its length. The second set of values has scattering in proportion to the density of states, which in doped crystals missed measurements by more, nearly always falling short, and sometimes had the wrong sign.", "Doping only moves the Fermi level in the static crystal's bands, which is crude at 10²¹ per cm³. Phonon drag and polarons are left out, and whether the crystal can be so doped or so heated isn't calculated.", "The remaining notes are on the crystal's structure and ground state.", "In a wide-gap oxide of Ti, V, Nb, Ta, Mo or W, the gap in r²SCAN is typically 0 to 15% below the measured edge of absorption, by our tests."], "caution": "Some of these results are doubtful; see the notes after them.", "structure": {"cell": {"a": 5.47, "b": 5.62, "c": 9.523, "beta": 124.81}, "sites": [["Ca", "4e", 0.2623, 0.0491, 0.7501], ["Zr", "2a", 0, 0, 0], ["Ti", "2d", 0.5, 0, 0.5], ["O", "4e", 0.1645, 0.0303, 0.2582], ["O", "4e", 0.2601, 0.6975, 0.0487], ["O", "4e", 0.3556, 0.2119, 0.0503]], "relaxed_in": "r²SCAN", "starting_structure": "a calculated one from the Alexandria database"}, "values": {"net_doping_per_cm3": [1e+18, 1e+19, 1e+20, 1e+21], "seebeck_coefficient_microvolt_per_K": {"300 K": [-594, -402, -242, -115], "600 K": [-746, -548, -354, -172], "900 K": [-796, -597, -400, -207]}, "seebeck_coefficient_with_scattering_by_density_of_states_microvolt_per_K": {"300 K": [-450, -256, -97, -71], "600 K": [-612, -415, -231, -116], "900 K": [-704, -506, -314, -153]}, "seebeck_coefficient_by_axis_microvolt_per_K": {"best conducting": {"300 K": [-590, -398, -246, -120], "600 K": [-749, -551, -358, -176], "900 K": [-800, -602, -404, -211]}, "second": {"300 K": [-603, -410, -242, -110], "600 K": [-744, -546, -351, -168], "900 K": [-792, -593, -396, -202]}, "third": {"300 K": [-589, -396, -238, -115], "600 K": [-744, -546, -352, -173], "900 K": [-796, -597, -400, -207]}}, "conductivity_over_relaxation_time_1e18_per_ohm_m_s": {"300 K": [0.023, 0.23, 2.2, 22], "600 K": [0.021, 0.21, 2.1, 21], "900 K": [0.02, 0.2, 2.0, 19]}, "conductivity_over_relaxation_time_by_axis_1e18_per_ohm_m_s": {"best conducting": {"300 K": [0.024, 0.24, 2.3, 23], "600 K": [0.023, 0.23, 2.2, 22], "900 K": [0.021, 0.21, 2.1, 21]}, "second": {"300 K": [0.023, 0.23, 2.3, 23], "600 K": [0.022, 0.22, 2.2, 21], "900 K": [0.02, 0.2, 2.0, 19]}, "third": {"300 K": [0.021, 0.21, 2.0, 19], "600 K": [0.019, 0.19, 1.9, 18], "900 K": [0.018, 0.18, 1.8, 17]}}, "fermi_level_above_the_conduction_band_bottom_eV": {"300 K": [-0.09, -0.03, 0.04, 0.14], "600 K": [-0.28, -0.16, -0.04, 0.11], "900 K": [-0.49, -0.31, -0.13, 0.07]}, "conductivity_mass_in_electron_masses": {"300 K": [1.2, 1.2, 1.3, 1.3], "600 K": [1.3, 1.3, 1.3, 1.4], "900 K": [1.4, 1.4, 1.4, 1.5]}, "seebeck_mass_in_electron_masses": {"300 K": [2.2, 2.3, 2.9, 4.3], "600 K": [3.5, 3.5, 3.6, 3.8], "900 K": [3.5, 3.5, 3.5, 3.4]}, "highest_power_factor_over_relaxation_time_1e10_W_per_m_K2_s": {"300 K": 29, "600 K": 61, "900 K": 82}, "doping_at_that_power_factor_per_cm3": {"300 K": 9e+20, "600 K": 1e+21, "900 K": 1e+21}, "seebeck_coefficient_at_that_power_factor_microvolt_per_K": {"300 K": -124, "600 K": -172, "900 K": -207}, "gap_of_these_bands_eV": 3.43}, "ground_state": {"method": "r²SCAN", "program": "dft", "energy_above_hull_meV_per_atom": 13, "magnetic_order": "none"}, "notes_on_the_results": {"notes": ["The bands have a gap of 3.43 eV, against a gap of 3.44 eV without spin–orbit coupling.", "Within 0.3 eV of their bottom, the conduction bands have minima at Γ (one valley), at Γ (one valley, 0.06 eV higher), at the zone-boundary point k = (0.5, 0.5, −0.5) (one valley, 0.12 eV higher), at Γ (one valley, 0.13 eV higher) and further off at other points. Here k is in the reciprocal axes of the conventional cell. Valleys with a barrier of under 15 meV between them count as one.", "The highest power factor is sought among the dopings of 10¹⁷ to 10²¹ per cm³ that give the coefficient the carriers' own sign, and leave the Fermi level within 0.5 eV of the gap. At 600 and 900 K it is still rising at one of those limits."]}, "run_times": {"this_property": ["r²SCAN+SOC single point with band energies, 3 runs (20 atoms, 36 k-points): from 16 s (bands at 12 k-points) to 1.7 min (bands at 190 k-points) on 16 vCPUs, summing to 2.5 min.", "BoltzTraP2, band interpolation and Boltzmann transport (20 atoms, 21 bands, 223 irreducible k-points): 8 s on 4 vCPUs (Intel Xeon).", "BoltzTraP2, band interpolation and search for valleys (20 atoms, 21 bands, 223 irreducible k-points): 4 s on 4 vCPUs (Intel Xeon).", "Together these used 41 vCPU-minutes."]}}